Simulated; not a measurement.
{"formula": "Fr2MoF6", "space_group": "I4/mmm", "property": "a calculation that gave no result", "of": {"calculation": "magnetocrystalline anisotropy", "settings": {"functional": "r2SCAN", "self-consistent": false}}, "method": {"name": "magnetocrystalline anisotropy, for the crystal as relaxed in r²SCAN+U (U = 2.7 eV on Mo)", "program": "dft"}, "notes": ["The remaining notes are on the crystal's structure and ground state.", "Nearly all the compounds of Fr from which the hull is built are copies of like elements' compounds, so a missing competing phase is likelier than usual.", "The gap in r²SCAN+U may be too narrow, but a U on Mo or W can also open a gap in a crystal that is really a metal.", "r²SCAN+U can choose the wrong magnetic order, or give one to a crystal that really has none.", "With a U, an order of the d orbitals can distort a crystal far more than it really does."], "caution": "The crystal's structure or ground state is in some doubt; see the notes after the results.", "structure": {"cell": {"a": 6.447, "c": 9.718}, "sites": [["Fr", "4d", 0, 0.5, 0.25], ["Mo", "2a", 0, 0, 0], ["F", "4e", 0, 0, 0.2073], ["F", "8h", 0.2132, 0.2132, 0]], "relaxed_in": "r²SCAN+U (U = 2.7 eV on Mo)", "starting_structure": "a guess, made by putting other elements into another crystal's structure, with its cell estimated from like compounds, by learned potentials and a fit to DFT's volumes"}, "ground_state": {"method": "r²SCAN+U", "program": "dft", "energy_above_hull_meV_per_atom": 0, "magnetic_order": "ferromagnetic", "kind_of_order_is_decided_in_this_method": false}, "notes_on_the_results": {"notes": ["The anisotropy is not settled, since second variation couldn't be solved, and self-consistent runs alone aren't made for an order of so low a symmetry. The finest k-mesh has 75 points, with a smearing of 0.05 eV.", "The remaining notes are on the crystal's structure and ground state.", "The crystal's relaxation began in space group Fm-3m with 9 atoms in the primitive cell, and didn't keep that symmetry.", "The magnetic order is undecided, since the lowest states are too close to rank with confidence."]}, "run_times": {"this_calculation": ["r²SCAN single point with force-theorem magnetic anisotropy, stopped by an error (9 atoms, 48 k-points, spin-polarised): 31 s on 16 vCPUs (Intel Xeon).", "r²SCAN single point, 2 runs (9 atoms, spin-polarised): 37 s (48 k-points) and 43 s (75 k-points) on 4 vCPUs (Intel Xeon).", "pymatgen, Ewald sums of magnetic dipoles: 1 s on 4 vCPUs (AMD EPYC).", "Together these used 14 vCPU-minutes."]}}